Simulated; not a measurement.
{"formula": "Ag2CdSiSe3S", "space_group": "Cm", "property": "Bader charges", "method": {"name": "r²SCAN+rVV10, with Bader's analysis of the density", "program": "our DFT code", "known_error": "In our tests on over 100 crystals, our DFT code's and VASP's mean charges of an element differed by 0.01 e in the median, and by about 0.3 e at most, in perchlorates, where our DFT code's match a calculation with all the electrons."}, "notes": ["A Bader charge is not an oxidation state: in a salt it's usually smaller, and in an alloy it also counts how the atoms share the space.", "Our own script averages the atoms' charges, and gives any maximum of the density on a bond between two like atoms of a non-metal or metalloid to those atoms.", "The remaining notes are on the crystal's structure and ground state.", "r²SCAN+rVV10 puts Cu's and Ag's filled d levels too high, so such a compound's gap is typically 0.6 to 1.1 eV too narrow, and can close."], "structure": {"cell": {"a": 8.05, "b": 8.15, "c": 7.134, "beta": 123.7}, "sites": [["Ag", "4b", 0, 0.2306, 0], ["Cd", "2a", 0.5129, 0, 0.4841], ["Si", "2a", 1.0122, 0, 0.4836], ["Se", "2a", 0.671, 0, 0.2409], ["Se", "4b", 0.1158, 0.222, 0.7178], ["S", "2a", 0.1263, 0, 0.2756]], "relaxed_in": "r²SCAN+rVV10", "starting_structure": "a calculated one from the Open Quantum Materials Database"}, "values": {"mean_charges_e": {"Ag": 0.36, "Cd": 0.87, "Si": 2.32, "Se": -0.93, "S": -1.12}, "mean_basin_volumes_Å3": {"Ag": 22.7, "Cd": 21.6, "Si": 8.0, "Se": 31.0, "S": 26.7}}, "ground_state": {"method": "r²SCAN+rVV10", "program": "our DFT code", "energy_above_hull_meV_per_atom": 43, "magnetic_order": "none"}, "run_times": {"this_property": ["Our DFT code, r²SCAN+rVV10 single point with Bader charges (8 atoms, 200 k-points): 36 s on 4 vCPUs (Intel Xeon)."]}}